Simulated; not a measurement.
{"formula": "Ca2MnZrO6", "space_group": "P2_1/c", "property": "effective masses", "method": {"name": "r²SCAN+U without spin–orbit coupling or phonons, as the bare bands' conductivity masses, averaged over each edge's carriers at 300 K", "program": "The DFT code and BoltzTraP2 26.3.1"}, "notes": ["A carrier's mass is the harmonic mean over directions.", "The distance to the next band is the least at one k-point, among the states within 0.1 eV of the edge.", "The moments are held in their order, which a real crystal may have lost at 300 K. Another order, even of nearly the same energy, can halve or double a heavy mass.", "These masses can depend strongly on the U, and with the same U two codes differed by a quarter in one of our tests. Real carriers in such a crystal may hop as small polarons, which are left out.", "Coordinates of k are in the reciprocal axes of the conventional cell.", "The remaining notes are on the crystal's structure and ground state.", "In our tests on oxides, the gap in r²SCAN with a U missed measured ones by 0.5 eV on average, and was about as often too wide as too narrow.", "r²SCAN+U can choose the wrong magnetic order, or give one to a crystal that really has none."], "caution": "Some of these results are doubtful; see the notes after them.", "structure": {"cell": {"a": 5.425, "b": 5.532, "c": 9.414, "beta": 124.82}, "sites": [["Ca", "4e", 0.2381, 0.0454, 0.749], ["Mn", "2a", 0, 0, 0], ["Zr", "2d", 0.5, 0, 0.5], ["O", "4e", 0.1495, 0.2181, 0.4552], ["O", "4e", 0.2372, 0.6978, 0.4557], ["O", "4e", 0.3231, 0.0241, 0.2384]], "relaxed_in": "r²SCAN+U (U = 1.7 eV on Mn)", "starting_structure": "a calculated one from the Alexandria database"}, "values": {"electron_mass_mₑ": 0.73, "electron_masses_by_direction_mₑ": {"along a": 0.48, "along b": 0.51, "normal to the ab plane": 12}, "electron_density_of_states_mass_mₑ": 1.5, "effective_density_of_conduction_states_at_300_K_per_cm3": 4.7e+19, "conduction_bottom_at": "Γ", "distance_to_the_next_conduction_band_of_its_spin_eV": 0.12, "hole_mass_mₑ": 8.5, "hole_masses_by_direction_mₑ": {"at 12° from a": 6.7, "along b": 8.6, "at 12° from the normal to the ab plane": 12}, "hole_density_of_states_mass_mₑ": 18, "effective_density_of_valence_states_at_300_K_per_cm3": 1.9e+21, "valence_top_at": "near k = (0.13, 0.06, −0.3)", "distance_to_the_next_valence_band_of_its_spin_eV": 0.0}, "ground_state": {"method": "r²SCAN+U", "program": "dft", "energy_above_hull_meV_per_atom": 3, "magnetic_order": "antiferromagnetic"}, "notes_on_the_results": {"notes": ["HSE06 puts the valence top at Γ, so the holes' masses may differ from these.", "A check of the slopes at some points suggests that the interpolation makes the holes about 13% too heavy.", "The remaining notes are on the crystal's structure and ground state.", "In rougher runs, whose k-points may differ, another magnetic order has nearly the lowest one's energy, and a gap in r²SCAN+U that is about 0.3 eV wider."], "on_the_method": {"known_error": "We have no test on magnets or on bands as narrow as its holes', whose masses depend strongly on the functional and the U, and whose real carriers often hop as small polarons."}}, "run_times": {"this_property": ["r²SCAN+U single point with band energies, 6 runs (20 atoms, 168 k-points, spin-polarised): from 23 s (bands at 1 k-point) to 67 s (bands at 320 k-points) on 16 vCPUs (AMD EPYC), summing to 4.6 min.", "BoltzTraP2, band interpolation and Boltzmann transport (20 atoms, 24 bands, 653 irreducible k-points): 19 s on 4 vCPUs (Intel Xeon).", "Together these used 75 vCPU-minutes."]}}